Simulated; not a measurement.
{"material": "amorphous SiO₂/largely crystalline HfO₂ with an oxide layer of 75% Tb and 25% Y", "family": "dipole layers between amorphous silica and largely crystalline hafnia", "design": {"dopant": "Tb", "codopant": "Y", "share": 25}, "added_cations_1e14_per_cm2": {"Tb": 5.44, "Y": 1.81}, "method": "Learned potentials made this structure. NEP89 quenched the two films, and PET-MAD relaxed them, and then, with every mass set to 25 u, melted the middle of the stack at 5000 K, held it at 3200 K for 4.5 ps, cooled it to 1400 K in 9 ps and then to 100 K, and relaxed it. r²SCAN in our DFT code at 500 eV (PAW, Γ point, dipole correction) then relaxed it for up to 12 steps, towards 0.12 eV/Å. Atoms tagged 0 stayed where the potentials put them, and those tagged 2 moved as one body. The undoped stacks' and crystalline oxides' values were calculated beforehand in our DFT code, with the same PAW files. A threshold shift is the vacuum step of a blank, which is the same stack with a layer of HfO₂, less this stack's. The learned potential is poor for open 4f shells, so it melted Y in place of Tb, and only the DFT relaxation tells the two apart. There Tb is trivalent, with its 4f electrons held in the core, so their levels are left out of the gap.", "check_against_measurements": "This method missed its check: for six elements, differences between mean shifts were 0.32 V off, where 0.25 was allowed and predicting no change gives 0.44. That supports a large change's direction, and not its size. The other quantities are unchecked. No measured shift was compared for Tb. Measured with Y alone, in other stacks: −0.14 V for 0.1 nm of its oxide, and −0.22 V for 0.7 nm (Zheng et al., IEEE Transactions on Electron Devices, 2022).", "limits": "There is no silicon channel, gate metal or fixed charge, and the layer was put at the interface by hand. The potentials have no explicit long-range electrostatics. PET-MAD's energies favour large dipoles more than r²SCAN's do, so it probably exaggerates differences between layers. The slab's free faces can set its gap. The melt's height is fixed by an assumed volume for each oxide, which the added thickness mostly repeats.", "note": "This is one small glass. Its step scatters from glass to glass by 0.6 to 1.2 V, depending on the layer, so only the mean of many is a prediction. A state's shares are as our DFT code divides it among the atoms, and another division would give other shares.", "caution": "Some of these results are doubtful; see the notes after them.", "zero_of_the_shifts": "The blank only adds HfO₂ to HfO₂, which should shift nothing, yet its vacuum step lies 0.26 ± 0.05 V from that of the stack with no layer, for an unknown cause. So the zero of these shifts is unsure by about that much, and those from the blank were mostly more negative than the measured ones.", "threshold_shift_of_all_cells_V": {"mean": -0.45, "standard_error": 0.07, "cells": 126, "mean_from_the_stack_with_no_layer": -0.193}, "r2SCAN": {"vacuum_step_hafnia_less_silica_eV": -0.4, "slab_gap_eV": 3.606, "highest_filled_state_shares": {"Si": 0.0, "O": 0.94, "Hf": 0.05, "Tb": 0.0, "Y": 0.0}, "lowest_empty_state_shares": {"Si": 0.0, "O": 0.45, "Hf": 0.54, "Tb": 0.0, "Y": 0.0}, "threshold_shift_V": -0.76, "largest_force_left_eV_per_angstrom": 0.107, "dopants": {"Tb": {"effective_coordination_number": 5.5, "oxygen_bond_angstrom": 2.29, "share_of_its_oxygens_on_Si": 0.5, "share_of_its_oxygens_on_Hf": 0.61}, "Y": {"effective_coordination_number": 5.42, "oxygen_bond_angstrom": 2.253, "share_of_its_oxygens_on_Si": 0.67, "share_of_its_oxygens_on_Hf": 0.33}}, "Si_O_Si_bridges": 40, "oxygens_on_one_Si": 16, "O_O_bonds": 0}, "structure_from_the_learned_potentials": {"cell_angstrom": [10.5, 10.5, 30.0], "elements": "Si Si O O Si O Si O Si Si O O O O O O Si O O Si O O Si O O O O O Si O O O O Si O O Si Si O O Si O Si Si O O Si Si O O O O O O Si O O O O O O O Si O O Si O Si Si O O Si O O O O O O Hf O Hf O O O Hf O O O O O O O Hf O O Hf O O O Hf O Hf Hf Hf Hf O Hf O Hf Hf O Hf O O O O O Hf O O Hf Hf O O Hf Hf O O O O O O O O O Hf Hf O O O Hf O Hf Hf O O Tb Tb Tb O O O Y O O Tb O Tb O O O Y Tb O", "tags": "01010000111000011101111001001111111001100001110001010110001110011110111022211112211121111122122211112122122121122121211221212111121112221121111211111111111111111111", "positions_angstrom": [[4.026, 0.804, 6.335], [9.255, 5.099, 10.974], [7.85, 9.579, 5.489], [8.095, 5.992, 10.277], [6.425, 9.243, 6.247], [7.815, 1.216, 8.703], [9.622, 6.257, 6.165], [5.628, 2.714, 8.983], [3.117, 2.667, 15.175], [2.346, 2.932, 10.689], [10.417, 6.089, 11.664], [0.784, 2.546, 5.644], [5.471, 4.987, 5.696], [0.204, 5.222, 5.464], [9.85, 6.064, 7.783], [1.832, 10.211, 15.567], [7.171, 2.492, 9.403], [1.961, 10.229, 10.047], [6.724, 6.075, 7.757], [7.111, 5.342, 9.136], [10.149, 4.424, 9.783], [3.75, 3.653, 10.491], [3.7, 7.485, 14.632], [9.876, 7.841, 5.818], [8.093, 5.905, 5.655], [1.949, 1.8, 11.807], [2.8, 4.302, 5.584], [1.184, 4.244, 7.657], [2.713, 10.286, 14.235], [7.29, 2.272, 10.946], [1.571, 6.114, 9.526], [2.082, 2.146, 9.298], [9.285, 2.618, 14.596], [4.74, 4.004, 9.27], [5.671, 5.18, 9.861], [3.598, 0.368, 7.869], [8.024, 10.09, 8.613], [1.511, 5.88, 11.136], [8.984, 4.06, 12.162], [4.524, 2.376, 6.179], [1.084, 0.961, 5.948], [5.212, 10.276, 5.863], [9.383, 9.387, 6.059], [8.872, 9.951, 11.657], [2.179, 7.104, 14.927], [3.836, 9.092, 14.197], [1.238, 4.073, 6.045], [2.177, 0.593, 8.658], [4.113, 4.438, 7.836], [3.829, 3.948, 14.477], [6.049, 7.687, 5.848], [3.737, 2.465, 16.686], [2.629, 0.649, 5.467], [8.269, 9.609, 10.161], [8.449, 1.643, 15.664], [6.734, 9.429, 7.849], [9.28, 9.691, 7.664], [1.032, 0.646, 7.535], [7.794, 3.896, 8.811], [2.261, 6.869, 12.075], [9.321, 8.637, 12.512], [10.432, 10.447, 5.366], [4.257, 4.004, 6.279], [6.908, 1.696, 15.149], [1.809, 9.98, 12.852], [1.361, 0.288, 11.485], [10.261, 0.341, 11.4], [0.467, 5.274, 8.677], [5.128, 4.896, 14.042], [7.916, 0.21, 12.736], [6.052, 5.054, 15.38], [6.55, 6.152, 6.162], [5.541, 9.836, 23.822], [8.007, 8.416, 22.479], [2.992, 9.959, 23.935], [6.734, 3.836, 19.275], [10.163, 8.401, 15.232], [0.155, 1.22, 21.82], [4.806, 5.014, 19.729], [0.014, 9.987, 23.978], [9.843, 1.413, 23.625], [5.121, 8.94, 18.401], [0.196, 8.246, 21.909], [6.847, 6.349, 20.349], [9.61, 4.75, 23.492], [10.231, 10.401, 18.612], [1.472, 2.875, 20.238], [8.279, 1.743, 20.187], [10.1, 7.989, 17.676], [0.357, 4.805, 21.807], [3.103, 6.617, 23.863], [8.031, 4.565, 22.308], [6.294, 1.785, 19.888], [0.606, 3.076, 23.772], [8.476, 6.442, 23.953], [6.763, 10.021, 22.252], [0.711, 5.482, 17.484], [4.34, 7.373, 16.131], [5.38, 5.013, 21.813], [9.618, 6.603, 16.247], [5.571, 1.36, 22.016], [3.215, 8.894, 19.451], [4.246, 8.299, 23.373], [1.936, 3.072, 22.246], [6.591, 8.29, 19.64], [2.759, 8.326, 21.959], [1.648, 10.022, 22.329], [9.724, 3.767, 19.113], [4.298, 1.113, 23.626], [10.152, 1.682, 19.658], [1.516, 6.818, 20.162], [9.668, 8.092, 23.53], [0.416, 6.502, 23.834], [5.536, 8.285, 21.653], [2.836, 4.864, 22.018], [7.411, 7.17, 18.062], [5.824, 1.803, 24.634], [8.137, 5.331, 19.047], [6.373, 10.273, 20.288], [8.694, 3.022, 24.334], [6.972, 6.391, 22.436], [0.825, 4.956, 19.645], [8.082, 0.932, 22.904], [6.042, 1.45, 17.959], [4.366, 5.0, 23.527], [0.312, 9.676, 16.796], [8.517, 2.395, 17.078], [2.817, 4.596, 18.836], [2.127, 8.501, 17.898], [3.522, 3.077, 23.696], [0.989, 2.082, 17.909], [5.929, 4.126, 12.926], [9.194, 0.198, 15.783], [5.594, 6.829, 23.81], [2.776, 1.208, 22.105], [1.729, 6.526, 22.265], [6.321, 6.936, 16.416], [1.515, 9.739, 20.323], [6.054, 4.355, 24.314], [4.038, 6.939, 19.514], [2.9, 2.299, 18.656], [5.305, 5.366, 17.774], [10.348, 8.368, 19.7], [6.883, 2.87, 23.394], [1.531, 3.002, 15.139], [10.412, 5.573, 14.67], [2.852, 6.394, 17.476], [0.586, 7.533, 13.415], [6.4, 3.455, 16.969], [6.396, 9.018, 15.888], [8.49, 8.799, 19.982], [4.45, 2.916, 19.876], [7.406, 2.584, 12.956], [9.66, 6.309, 19.798], [1.605, 4.222, 11.475], [0.277, 3.839, 13.488], [7.94, 7.044, 15.207], [8.089, 9.171, 14.501], [8.447, 5.055, 17.035], [4.586, 6.439, 13.734], [3.44, 0.389, 18.708], [10.386, 3.541, 16.783], [5.004, 10.428, 16.878], [3.46, 1.248, 14.333]]}, "structure_after_r2SCAN": {"cell_angstrom": [10.5, 10.5, 30.0], "elements": "Si Si O O Si O Si O Si Si O O O O O O Si O O Si O O Si O O O O O Si O O O O Si O O Si Si O O Si O Si Si O O Si Si O O O O O O Si O O O O O O O Si O O Si O Si Si O O Si O O O O O O Hf O Hf O O O Hf O O O O O O O Hf O O Hf O O O Hf O Hf Hf Hf Hf O Hf O Hf Hf O Hf O O O O O Hf O O Hf Hf O O Hf Hf O O O O O O O O O Hf Hf O O O Hf O Hf Hf O O Tb Tb Tb O O O Y O O Tb O Tb O O O Y Tb O", "tags": "01010000111000011101111001001111111001100001110001010110001110011110111022211112211121111122122211112122122121122121211221212111121112221121111211111111111111111111", "positions_angstrom": [[4.026, 0.804, 6.335], [9.272, 5.116, 10.973], [7.85, 9.579, 5.489], [8.108, 6.001, 10.27], [6.425, 9.243, 6.247], [7.815, 1.216, 8.703], [9.622, 6.257, 6.165], [5.628, 2.714, 8.983], [3.216, 2.702, 15.107], [2.361, 2.936, 10.662], [10.454, 6.107, 11.632], [0.784, 2.546, 5.644], [5.471, 4.987, 5.696], [0.204, 5.222, 5.464], [9.85, 6.064, 7.783], [1.981, 10.27, 15.523], [7.177, 2.499, 9.394], [1.986, 10.23, 10.039], [6.724, 6.075, 7.757], [7.121, 5.347, 9.137], [10.145, 4.427, 9.774], [3.762, 3.659, 10.48], [3.814, 7.521, 14.547], [9.876, 7.841, 5.818], [8.093, 5.905, 5.655], [1.977, 1.816, 11.787], [2.8, 4.302, 5.584], [1.184, 4.244, 7.657], [2.823, 10.323, 14.169], [7.313, 2.304, 10.933], [1.576, 6.13, 9.491], [2.094, 2.15, 9.275], [9.372, 2.648, 14.554], [4.751, 4.01, 9.266], [5.68, 5.186, 9.856], [3.598, 0.368, 7.869], [8.024, 10.09, 8.613], [1.543, 5.889, 11.098], [9.008, 4.088, 12.163], [4.524, 2.376, 6.179], [1.084, 0.961, 5.948], [5.212, 10.276, 5.863], [9.383, 9.387, 6.059], [8.926, 9.965, 11.624], [2.299, 7.15, 14.888], [3.934, 9.122, 14.086], [1.238, 4.073, 6.045], [2.177, 0.593, 8.658], [4.113, 4.438, 7.836], [3.899, 4.0, 14.418], [6.049, 7.687, 5.848], [3.868, 2.499, 16.601], [2.629, 0.649, 5.467], [8.29, 9.606, 10.148], [8.584, 1.675, 15.651], [6.734, 9.429, 7.849], [9.28, 9.691, 7.664], [1.032, 0.646, 7.535], [7.793, 3.902, 8.79], [2.33, 6.843, 12.037], [9.409, 8.663, 12.465], [10.432, 10.447, 5.366], [4.257, 4.004, 6.279], [7.032, 1.672, 15.158], [1.861, 10.003, 12.827], [1.392, 0.306, 11.47], [10.297, 0.374, 11.351], [0.467, 5.274, 8.677], [5.208, 4.929, 13.981], [7.98, 0.236, 12.694], [6.15, 5.114, 15.299], [6.55, 6.152, 6.162], [5.733, 9.959, 23.758], [8.199, 8.54, 22.416], [3.183, 10.082, 23.872], [6.895, 3.934, 19.227], [10.297, 8.454, 15.214], [0.329, 1.345, 21.749], [4.969, 5.125, 19.68], [0.206, 10.11, 23.915], [10.035, 1.536, 23.562], [5.255, 9.048, 18.318], [0.377, 8.341, 21.845], [7.008, 6.456, 20.289], [9.802, 4.873, 23.429], [10.405, 10.49, 18.568], [1.651, 2.987, 20.181], [8.448, 1.837, 20.119], [10.245, 8.062, 17.655], [0.555, 4.931, 21.747], [3.294, 6.74, 23.799], [8.223, 4.688, 22.245], [6.454, 1.881, 19.836], [0.798, 3.199, 23.708], [8.668, 6.565, 23.89], [6.954, 10.144, 22.189], [0.85, 5.569, 17.419], [4.484, 7.428, 16.028], [5.574, 5.113, 21.752], [9.748, 6.674, 16.234], [5.762, 1.484, 21.953], [3.358, 8.997, 19.377], [4.438, 8.422, 23.31], [2.128, 3.195, 22.183], [6.717, 8.394, 19.562], [2.951, 8.449, 21.896], [1.839, 10.146, 22.265], [9.887, 3.87, 19.066], [4.49, 1.236, 23.562], [10.323, 1.779, 19.613], [1.692, 6.937, 20.074], [9.86, 8.215, 23.467], [0.608, 6.625, 23.771], [5.72, 8.398, 21.597], [3.028, 4.987, 21.955], [7.56, 7.256, 17.994], [6.015, 1.926, 24.57], [8.291, 5.425, 19.016], [6.517, 10.372, 20.224], [8.885, 3.145, 24.271], [7.164, 6.514, 22.372], [0.987, 5.062, 19.59], [8.274, 1.055, 22.841], [6.171, 1.55, 17.917], [4.557, 5.123, 23.464], [0.478, 9.727, 16.77], [8.671, 2.451, 17.049], [2.981, 4.706, 18.785], [2.27, 8.617, 17.816], [3.714, 3.2, 23.633], [1.153, 2.196, 17.866], [5.989, 4.134, 12.869], [9.35, 0.249, 15.761], [5.786, 6.952, 23.746], [2.968, 1.331, 22.041], [1.921, 6.65, 22.201], [6.46, 7.003, 16.356], [1.68, 9.85, 20.273], [6.246, 4.478, 24.25], [4.212, 7.058, 19.456], [3.062, 2.405, 18.599], [5.463, 5.461, 17.725], [10.486, 8.462, 19.666], [7.075, 2.993, 23.331], [1.629, 3.011, 15.087], [10.518, 5.617, 14.641], [2.988, 6.495, 17.407], [0.664, 7.55, 13.388], [6.568, 3.547, 16.924], [6.51, 9.072, 15.837], [8.624, 8.875, 19.924], [4.609, 3.026, 19.813], [7.452, 2.586, 12.946], [9.824, 6.397, 19.756], [1.611, 4.23, 11.411], [0.357, 3.87, 13.449], [8.082, 7.104, 15.157], [8.212, 9.249, 14.486], [8.567, 5.117, 16.997], [4.664, 6.459, 13.64], [3.583, 0.497, 18.663], [10.521, 3.617, 16.736], [5.133, 10.549, 16.784], [3.568, 1.292, 14.245]]}, "notes_on_the_results": {"known_limit": "Where our DFT code holds a lanthanide's 4f shell in the core, it uses pslibrary's PAW files with an added f projector. That projector was set by agreement with VASP, so a repeat in VASP isn't wholly independent. "}, "run_times": ["melt and quench of 2 cells with the learned potential PET-MAD, 64 runs (164 atoms): 2,499 to 4,549 s each on 4 vCPUs (AMD EPYC, Intel Xeon).", "r²SCAN relaxation in our DFT code, 127 runs (164 atoms): 147 to 1,082 s each on 16 vCPUs (AMD EPYC, Intel Xeon).", "HSE06 single point in our DFT code, 4 runs (164 atoms): 562 to 1,181 s each on 16 vCPUs (AMD EPYC, Intel Xeon)."]}